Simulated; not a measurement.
{"formula": "Cu2O(SO4)", "space_group": "C2/m", "property": "relaxed structure and ground state", "method": {"name": "PBEsol", "program": "VASP 6.6.1", "in_general": "The crystal is relaxed with density functional theory in VASP, a plane-wave PAW code, using PBEsol, a GGA functional, with spin. DFT starts from a learned potential's guess (PET-MAD or PET-OMat) where that lies near the starting structure, and from the starting structure too where the guess goes far. A few collinear magnetic orders are tried wherever a moment survives, and the relaxation keeps the starting symmetry unless such an order lowers it. All this is at 0 K, for perfectly ordered crystals, without zero-point energy, spin–orbit coupling, a Hubbard U or long-range dispersion forces. VASP gives the energies, forces and stresses, and our own optimiser moves the atoms and the cell, with the stress corrected for the finite cutoff."}, "values": {"volume_Å3_per_atom": 11.93, "density_g_per_cm3": 4.16, "formation_energy_eV_per_atom": -0.972, "band_gap_eV": 0.22, "least_direct_gap_eV": 0.25, "magnetic_order": "antiferromagnetic", "net_spin_moment_μB_per_formula_unit": 0.0, "largest_atomic_spin_moment_μB": 0.48}, "structure": {"cell": {"a": 9.338, "b": 6.303, "c": 7.728, "beta": 122.92}, "sites": [["Cu", "4e", 0.25, 0.25, 0], ["Cu", "4i", 0.0784, 0, 0.2191], ["S", "4i", 0.4064, 0, 0.687], ["O", "4i", 0.1496, 0, 0.02], ["O", "4i", 0.303, 0, 0.4594], ["O", "4i", 0.3057, 0, 0.78], ["O", "8j", 0.02, 0.3054, 0.7515]], "relaxed_in": "PBEsol", "starting_structure": "a measured one from the Crystallography Open Database", "before_relaxation": {"space_group": "C2/m", "cell": {"a": 9.37, "b": 6.319, "c": 7.639, "beta": 122.34}, "sites": [["Cu", "4e", 0.25, 0.25, 0], ["Cu", "4i", 0.0721, 0, 0.2182], ["S", "4i", 0.3976, 0, 0.6843], ["O", "4i", 0.1514, 0, 0.0217], ["O", "4i", 0.2947, 0, 0.4593], ["O", "4i", 0.2962, 0, 0.7768], ["O", "8j", 0.0084, 0.3094, 0.7502]]}}, "measured": ["Measured at an unlisted temperature: a = 9.370 Å, b = 6.319 Å, c = 7.639 Å and β = 122.34° (Effenberger, Monatshefte für Chemie - Chemical Monthly, 1985; COD 9009694). The relaxed volume is 0.1% smaller. In the measured cell, the relaxed fractional coordinates put every atom within 0.11 Å of its measured place."], "notes_on_the_results": {"notes": ["Relaxed Cu₂O(SO₄): space group C2/m, 16 atoms in the primitive cell, 11.93 Å³ per atom, 4.16 g/cm³", "Neighbours: Cu1 has 6 O (2 at 1.88, 2 at 1.98 and 2 at 2.57 Å). Cu2 has 5 O at 1.90 to 2.20 Å [distorted CuO₅ trigonal bipyramid]. S has 4 O (1 at 1.46, 1 at 1.48 and 2 at 1.52 Å). O1 has 4 Cu (2 at 1.88, 1 at 1.92 and 1 at 1.98 Å). O2 has 1 S at 1.48 Å and 1 Cu at 1.90 Å (S–O–Cu 145°). O3 has 1 S at 1.46 Å and 2 Cu at 2.57 Å. O4 has 1 S at 1.52 Å and 2 Cu at 1.98 and 2.20 Å. The shortest Cu–Cu distance is 2.87 Å.", "Formation energy: −0.972 eV per atom, from fcc Cu (space group Fm-3m), orthorhombic S₈ (space group Fddd) and O₂ molecules.", "Magnetism: antiferromagnetic, with no net moment. Spins are parallel out to 2.87 Å, and opposed in half of the Cu1–Cu2 pairs at 3.02 Å and in all of the Cu1–Cu1 pairs at 3.15 Å. The spins form (010) layers 1.6 Å apart, two up and two down. The moments within atomic spheres, whose radii are about 0.4 of each atom's shortest bond and so grow with it, are Cu1 ±0.39, Cu2 ±0.48, O1 ±0.22, O4 ±0.03 μB.", "This is the lowest state found from 14 collinear starts. On the structure relaxed from parallel spins, rougher runs with fewer k-points give the states these energies in meV per Cu, by the share of pairs that are opposed: this order (none of Cu2–Cu2 at 2.85 Å, half of Cu1–Cu2 at 3.03 Å, none of Cu1–Cu1 at 4.69 Å and all of Cu2–Cu2 at 4.89 Å), −12.4; none of Cu2–Cu2 at 2.85 Å, half of Cu1–Cu2 at 3.03 Å, none of Cu1–Cu1 at 4.69 Å and none of Cu2–Cu2 at 4.89 Å, −11.9; all of Cu2–Cu2 at 2.85 Å, half of Cu1–Cu2 at 3.03 Å, all of Cu1–Cu1 at 4.69 Å and none of Cu2–Cu2 at 4.89 Å, −5.5; none of Cu2–Cu2 at 2.85 Å, all of Cu1–Cu2 at 3.03 Å, none of Cu1–Cu1 at 4.69 Å and none of Cu2–Cu2 at 4.89 Å, 0. With each relaxed and with the full k-points, this state lies 14.8 meV per Cu below the state that parallel spins led to. Some spins of a parallel start turned over by themselves, so there is no relaxed parallel state to compare with. The list leaves out further states, from −4.7 up.", "This order shifts atoms by up to 0.03 Å, which is averaged out in the structure above. Before that averaging, Cu1 has 6 O (4 at 1.88 to 1.99 and 2 at 2.55 to 2.59 Å).", "Band gap (PBEsol): 0.22 eV, indirect. The least direct gap is 0.25 eV. That is in the zone of the magnetic cell, which is twice as large as the crystal's primitive cell and folds its bands."]}, "run_times": {"this_calculation": ["VASP, PBEsol single point, 20 runs: from 26 s (16 atoms, 64 k-points, light settings) to 39 min (32 atoms, 32 k-points, spin-polarised, light settings) on 32 vCPUs, summing to 2.3 h.", "The learned potential PET-OMat, finite-difference Hessian to precondition DFT's relaxation, 3 runs: from 8 s (16 atoms) to 13 s (32 atoms) on 4 vCPUs, summing to 31 s.", "VASP, PBEsol relaxation, 3 runs (spin-polarised, 4 steps): from 6.5 min (16 atoms, 120 k-points) to 20 min (32 atoms, 24 k-points) on 32 vCPUs (AMD EPYC), summing to 36 min.", "VASP, PBEsol single point with band energies (32 atoms, 120 k-points, bands at 224 k-points, spin-polarised): 32 min on 32 vCPUs (AMD EPYC).", "Together these used 109 vCPU-hours."]}}